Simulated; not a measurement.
{"fragment": "O", "formula": "O", "covered_by": "O*, 14 in the cell, or 7.7 a nm²", "face": "Ir(211)", "about": "Part of a network of reactions for the thermal atomic layer deposition of Ir on itself. The slab was cut from the crystal at rev-vdW-DF2's lattice (a = 3.859 Å), and is 8.5 Å thick, with its lowest 50% of atoms held. It has (111) terraces three atoms wide, between (100) steps. In rev-vdW-DF2's tests of this slab with Cl, CO and an adatom, a finer k-mesh than the energies' moved an energy of adsorption by up to 0.008 eV (0.4%), a wider cell (where the site was the same) by 0.009 eV (0.5%), and more held layers by 0.02 eV (1.2%), where the percentages are of those energies' mean size.", "method": "Plane-wave PAW DFT in our DFT code. rev-vdW-DF2 made the structures and vibrations, from starts that learned potentials proposed, and r²SCAN+rVV10, optB88-vdW and RPBE are single points on those structures. optB88-vdW is close kin to rev-vdW-DF2, so their agreement shows little. RPBE has no dispersion, so it binds large fragments too weakly, to the slab and to each other. A star marks what is adsorbed. Energies are electronic, with no zero-point energy unless they say so. PET-MAD ran with D3 dispersion. The slab is Ir120, with its lowest 60 atoms held, in a cell of 1.82 nm² by 22.5 Å, with a dipole correction. Its k-mesh is 2×2 shifted for structures and 2×2 shifted for energies, which are extrapolated from a Gaussian smearing of 0.2 eV. Each energy had a search for lower electronic states. rev-vdW-DF2's also tested for a magnet, and the other methods have spin only where it found one. In a bond or a structure the slab's atoms are marked (s) and the layer's (l), and z is from the slab's highest atom under the layer alone. Atoms count as bonded within 1.22 times the sum of their covalent radii plus 0.1 Å, and hollows of different stacking aren't told apart. Wavenumbers are with the slab held still, so by the reduced mass the stretch of a bond to one of its atoms is too low, by up to about half where that atom is much the lighter. The layer is held still too, so the stretch of a heavy atom's bond to one of its light atoms can be several times too low. The layer's copies are spectators, and whatever the equation names is added to them. Every structure has that same count, which stay whole on the slab but are arranged anew, and its energy is taken against the layer alone, as its own search arranged it, which needn't be the lowest way. What is added can squeeze the spectators into the rest of a small cell, which can cost more than on a wide face at this coverage. Only a metal atom that is added, bare or in a complex, may bond to spectators, and not if one of its ligands is their like. Any other bond to one counts as another species, and so as another step. Whether such a layer would form, or last at a process's temperature, isn't tested here.", "the_layer_alone_in_rev-vdW-DF2": {"copies_by_their_bonds": {"O to 2 Ir": 10, "O to 3 Ir": 4}}, "known_errors": ["Against 9 binding energies of H, O and small molecules on Ru, Rh and Ir, derived from measurements, the mean absolute error was 0.33 eV (29% of the mean size) in rev-vdW-DF2, 0.49 (43%) in r²SCAN+rVV10, 0.33 (29%) in optB88-vdW and 0.29 (25%) in RPBE. In rev-vdW-DF2, all of them were too strong. RPBE's error is mostly that of NH₃ and two alkanes, which it binds too weakly or not at all. In rev-vdW-DF2, 7 differences between them of over 0.2 eV (0.61 on average) were 25% off, and 100% had the right sign. So rev-vdW-DF2 missed our pass mark (0.2 eV and 25%, with differences under 50% off and 85% right in sign). Trends between faces are barely tested. No measured case had a halogen, a precursor or a large ligand, or was on Mo or a compound.", "That check is of clean faces. Among spectators only two values were checked, water's binding among O on Ru and CO's barrier to burning among O on Rh (with 0.44 of a layer, against the measured 0.5), and the mean absolute error was 0.18 eV (20% of the mean size) in rev-vdW-DF2, 0.33 (37%) in r²SCAN+rVV10, 0.18 (21%) in optB88-vdW and 0.27 (30%) in RPBE. These are too few for a pass.", "A lower arrangement may exist. A fragment that is no step's reactant has seldom had such a start.", "Of 161 random states and tops on covered faces, a search twice as long from another seed found one lower by over 0.1 eV for 29 (18%), by 1.12 eV at most, and only a higher one for 25. It found one for 1 of the 2 that had none.", "In 14 random cases with no spin in the narrower cells, VASP's r²SCAN+rVV10 gave the saddles' heights over their two ends within 0.008 eV of this program's on average (1.0% of their mean size), and 0.04 eV at worst."], "search": "The learned potential PET-MAD relaxed 56 starts, and then 32 changes to the lowest. Another learned potential relaxed the lowest again. DFT relaxed 5 of the proposed structures.", "reaction": "H2O(g) → O* + H2(g)", "its_energy_eV": {"covered": {"rev-vdW-DF2": 1.07, "r²SCAN+rVV10": 1.08, "optB88-vdW": 1.02, "RPBE": 1.52, "range": "0.50 eV, 43% of their mean size (0.06 eV without RPBE)", "signs": "agree"}, "clean": {"rev-vdW-DF2": -0.2, "r²SCAN+rVV10": -0.23, "optB88-vdW": -0.26, "RPBE": 0.08}}, "rise_from_the_clean_face_eV": {"rev-vdW-DF2": 1.28, "r²SCAN+rVV10": 1.31, "optB88-vdW": 1.28, "RPBE": 1.44, "range": "0.16 eV, 12% of their mean size (0.03 eV without RPBE)", "signs": "agree"}, "in_rev-vdW-DF2": {"bonded": "O to 3 Ir", "bonded_on_the_clean_face": "O to 2 Ir", "bonds_to_the_slab_Å": {"O1–Ir(s)": [2.02, 2.07, 2.08]}, "bader_charge_e": -0.73, "work_function_eV": {"the_layer_alone": 6.82, "with_it": 6.86}, "wavenumbers_cm-1": "315 326 484", "to_the_nearest_spectators_Å": ["O1–O(l) 2.90", "O1–O(l) 3.47", "O1–O(l) 3.70"], "structure_Å": "O1 0.00 0.00 0.18; Ir(s) -1.14 -0.30 -1.51; Ir(s) 0.81 1.51 -0.87; Ir(s) 1.40 -1.19 -0.79; O(l) 0.59 -2.84 0.17; O(l) -3.23 0.65 1.27; O(l) -2.84 -2.05 1.37"}, "notes": ["Some of the clean face's values are from a cell of another width."], "run_times": ["a search for a fragment's layers with the learned potential PET-MAD (158 atoms): 4,424 s on 16 vCPUs (AMD EPYC).", "anneals by molecular dynamics, and relaxations with a learned potential, and not DFT (134 atoms): 85 s on one shared H100.", "relaxations with a learned potential, and not DFT, 2 runs (134 to 135 atoms): 1 s each on one shared H100.", "rev-vdW-DF2 relaxation of a slab in our DFT code, 9 runs (134 to 135 atoms): 183 to 364 s each on 16 vCPUs (AMD EPYC, Intel Xeon).", "rev-vdW-DF2 single point on a slab in our DFT code, with a search for lower electronic states, 5 runs (134 to 135 atoms): 97 to 1,392 s each on 16 vCPUs (AMD EPYC, Intel Xeon).", "a search for a fragment's poses with the learned potential PET-MAD (121 atoms): 61 s on 16 vCPUs (AMD EPYC).", "a search for a fragment's poses among spectators with the learned potential PET-MAD (135 atoms): 301 s on 16 vCPUs (AMD EPYC).", "r²SCAN+rVV10 single point on a slab in our DFT code, with a search for lower electronic states, 2 runs (134 to 135 atoms): 211 to 233 s each on 16 vCPUs (AMD EPYC).", "optB88-vdW single point on a slab in our DFT code, with a search for lower electronic states, 2 runs (134 to 135 atoms): 64 to 99 s each on 16 vCPUs (AMD EPYC).", "RPBE single point on a slab in our DFT code, with a search for lower electronic states, 2 runs (134 to 135 atoms): 80 to 83 s each on 16 vCPUs (AMD EPYC, Intel Xeon).", "rev-vdW-DF2 force constants of an adsorbate by finite differences in our DFT code (135 atoms): 234 s on 16 vCPUs (AMD EPYC)."]}